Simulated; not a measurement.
{"formula": "BaAl4S7", "space_group": "Pmn2_1", "property": "point defect", "of": {"defect": "S vacancy", "site": ["S", "2a", 0, 0.856, 0.5152]}, "method": {"name": "r²SCAN supercell at one k-point, searched from several starting structures in PBEsol, corrected for its size, and set against HSE06's band edges", "program": "VASP 6.6.1, with our DFT code for the band edges and the permittivity, and pydefect 0.10.1 for the correction", "known_error": "Seven anion vacancies' levels were 0.6 eV from measured ones on average; formation energies were 0.5 eV off for Schottky and Frenkel pairs, nearly all in halides, and a like calculation of neutral oxygen vacancies was 0.8 eV off."}, "notes": ["The remaining notes are on the crystal's structure and ground state.", "The gap in r²SCAN is typically 20 to 30% too narrow, by our tests."], "caution": "Some of these results are doubtful; see the notes after them.", "values": {"host_band_gap_eV": 4.15, "stable_charges": [2, 0], "further_charges_may_be_stable": true, "transition_levels": [{"charges": "+2/0", "above_valence_band_eV": 1.69, "below_conduction_band_eV": 2.47}], "formation_energy_with_fermi_level_at_valence_band_top_eV": {"+2": -2.18, "+1": -0.17, "0": 1.19}, "formation_energy_with_fermi_level_in_mid_gap_eV": 1.19, "growth_for_these_energies": {"favours_the_defect": "most", "chemical_potentials_from_elements_at_0_K_eV": {"S": -2.08}, "in_equilibrium_with": ["elemental Al", "solid BaAl₂S₄ (structure by analogy)"]}, "opposite_growth": {"chemical_potentials_from_elements_at_0_K_eV": {"S": 0.0}, "in_equilibrium_with": ["elemental S"], "adds_to_formation_energy_eV": 2.08}, "capture_of_a_carrier": {"charge_before": 2, "captures": "electron", "zero_phonon_line_eV": 2.14, "relaxation_energy_eV": 1.37, "mean_phonon_energy_meV": 13, "huang_rhys_factor": 103.5, "classical_barrier_to_nonradiative_capture_eV": 0.11, "emission_peak_if_radiative_eV": 0.77, "emission_width_at_300_K_eV": 0.63}}, "structure": {"cell": {"a": 14.908, "b": 6.253, "c": 5.924}, "sites": [["Ba", "2a", 0, 0.1566, 0], ["Al", "4b", 0.1194, 0.6711, 0.4009], ["Al", "4b", 0.2479, 0.1848, 0.4179], ["S", "2a", 0, 0.856, 0.5152], ["S", "4b", 0.1168, 0.3283, 0.5058], ["S", "4b", 0.1193, 0.6939, 0.0232], ["S", "4b", 0.2511, 0.1672, 0.0286]], "relaxed_in": "r²SCAN", "starting_structure": "a measured one from the Crystallography Open Database"}, "ground_state": {"method": "r²SCAN", "program": "our DFT code", "energy_above_hull_meV_per_atom": 0, "magnetic_order": "none"}, "notes_on_the_results": {"notes": ["Charges from +2 to 0 were calculated, in a supercell of 96 atoms whose images lie 12.5 Å apart. There, at one mean-value k-point, away from Γ, VASP relaxed nine defect structures with PBEsol, and then, with r²SCAN, the best at each charge that the defect held. A relaxation stops, often at its first step in the second functional, once it is predicted to gain under 4 meV more in the first or 8 meV in the second, and that gain is counted. One that runs out of steps may have up to 50 meV left. The size correction (after Kumagai and Oba) uses a static permittivity of 11.4 to 14.5 by axis. Of three sites it is on the one that is lowest at a charge of +2, by 0.39 and 0.89 eV in PBEsol. Its other charges were started only there, and on another site its levels may differ. Of the four sites that S has, only three were calculated.", "Aligned by the mean electrostatic potential, HSE06's valence-band top lies 0.46 eV below r²SCAN's, and its conduction-band bottom 0.11 eV above r²SCAN's, whose gap is 3.58 eV with the supercell's settings. Unless it is said below, a deep level stays put while those edges move, so its depth changes by that edge's shift.", "The level (+2/0) takes more than one electron at once (negative U), and there the charge +1 lies 0.32 eV higher.", "At a charge of +2, its 2 nearest Al (at first 2.23 Å away) move about 0.85 Å outwards. At a charge of 0, its 2 nearest Al (at first 2.23 Å away) move about 0.35 Å inwards.", "At a charge of +2 the defect can capture an electron from the conduction-band bottom, which frees 2.14 eV. The atoms then move, by 7.6 amu^½ Å in mass-weighted distance, and give 1.37 eV to phonons, so the emission peaks at 0.77 eV. Of that relaxation, 0.20 eV is the correction for the cell's size, mostly for the ions' polarisation beyond it. The motion and its forces are only those within the cell. By the forces that set off that motion, the phonons' mean energy is 13 meV, and so the Huang–Rhys factor is 104. That makes the band 0.32 eV wide at half its height in the cold, and 0.63 eV at 300 K. The two states' parabolas cross 0.11 eV up, which is the classical barrier to capture without light. Any error in HSE06's gap passes into these energies. This capture is at the level (+2/+1), 2.01 eV above the valence-band top and 2.14 eV below the conduction-band bottom. That isn't among the levels above, since the state at a charge of +1 misses being stable by 0.32 eV where it comes nearest. In that state, with one unpaired electron and 47% of the atoms' spin on two Al, its 2 nearest Al (at first 2.23 Å away) move about 0.05 Å outwards. Stiff modes rule the phonons' mean energy, so the Huang–Rhys factor is a lower bound. In our tests in GaN, this method's emission peaks were 0.15 to 0.9 eV too low.", "No run was made at a negative charge, since the search stops where PBEsol shows no level of the defect's own for more electrons, so such a state isn't ruled out.", "With the Fermi level at the conduction-band bottom, Al on S's site and a distant vacancy of Al together cost 2.7 eV less, so there this vacancy may turn into such a pair. A separate search, for the crystal's doping limits, found this defect lower, with a formation energy at the valence-band top of 4.95 eV at a charge of −1 and 8.39 eV at −2, though perhaps on another site. So a stable charge or a level may be missing or wrong here.", "With the Fermi level less than 1.09 eV above the valence-band top its energy is below zero, so it would form until it had pushed the Fermi level back.", "HSE06 often makes so wide a gap too narrow, by a few tenths of an eV or, in the widest, by over 2 eV, so levels may lie further from one edge or both than is given, and one just inside the true gap may be missed. The edges' error also passes into the formation energies of charged states, and of those with a shallow or localised carrier."]}, "run_times": {"this_property": ["Our DFT code, r²SCAN single point (24 atoms, 18 k-points): 18 s on 4 vCPUs (AMD EPYC).", "Our DFT code, HSE06 single point with band energies (24 atoms, 12 k-points, bands at 3 k-points): 92 s on 16 vCPUs (AMD EPYC).", "Our DFT code, r²SCAN single point with band energies (24 atoms, 36 k-points, bands at 4 k-points): 26 s on 4 vCPUs (AMD EPYC).", "Our DFT code, r²SCAN DFPT Γ-point phonons, permittivity and Born charges with their ground state (24 atoms, 18 k-points, further k-points of its own for the field's response): 72 s on 16 vCPUs (AMD EPYC).", "Our DFT code, r²SCAN DFPT Γ-point phonons with their ground state (24 atoms, 72 k-points): 2.1 min on 16 vCPUs (AMD EPYC).", "pydefect, finite-size charge corrections, 10 runs: 2 to 5 s each on 4 vCPUs, summing to 32 s.", "Its runs, timed or not, include those on the perfect crystal, and any on an element, but not those behind its hull of competing phases."]}}